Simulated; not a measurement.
{"formula": "Ca3LaRh", "space_group": "C2/m", "property": "Bader charges", "method": {"name": "r²SCAN, with Bader's analysis of the density", "program": "our DFT code", "known_error": "In our tests on over 100 crystals, our DFT code's and VASP's mean charges of an element differed by 0.01 e in the median, and by about 0.3 e at most, in perchlorates, where our DFT code's match a calculation with all the electrons."}, "notes": ["Sites are numbered by element in the order of the structure's list, and are given only where an element's atoms differ by 0.05 e or more.", "A Bader charge is not an oxidation state: in a salt it's usually smaller, and in an alloy it also counts how the atoms share the space.", "Our own script averages the atoms' charges, and gives any maximum of the density on a bond between two like atoms of a non-metal or metalloid to those atoms.", "Electrons between the atoms, as in an electride, count as an atom's unless the density has a maximum there."], "structure": {"cell": {"a": 12.356, "b": 9.287, "c": 8.549, "beta": 134.08}, "sites": [["Ca", "4i", 0.0489, 0, 0.3551], ["Ca", "8j", 0.2451, 0.1986, 0.1955], ["La", "4i", 0.4596, 0, 0.758], ["Rh", "4i", 0.2759, 0, 0.89]], "relaxed_in": "r²SCAN", "starting_structure": "a calculated one from the Alexandria database"}, "values": {"mean_charges_e": {"Ca": 0.96, "La": 0.0, "Rh": -2.89}, "charges_of_unlike_sites_e": {"Ca1": 0.92, "Ca2": 0.99}, "mean_basin_volumes_Å3": {"Ca": 24.5, "La": 50.7, "Rh": 52.1}}, "ground_state": {"method": "r²SCAN", "program": "our DFT code", "energy_above_hull_meV_per_atom": 21, "magnetic_order": "none"}, "run_times": {"this_property": ["Our DFT code, r²SCAN single point with Bader charges (10 atoms, 256 k-points): 18 s on 16 vCPUs (AMD EPYC)."]}}